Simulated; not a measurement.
{"formula": "Hf2Pt2AlSb", "space_group": "I-42d", "property": "band gap", "method": {"name": "HSE06, without phonons or spin–orbit coupling, but for the values that name the coupling", "program": "dft", "known_error": "In our tests on nine compounds of Pd, Pt or Ir without moments, none an oxide, fluoride or chloride, HSE06 missed the measured gap by 0.3 eV on average, either way."}, "notes": ["The change that spin–orbit coupling makes to the gap is from HSE06 made self-consistent with it."], "values": {"band_gap_eV": 1.35, "gap_type": "direct", "valence_top_at": "Γ", "conduction_bottom_at": "Γ", "least_direct_gap_eV": 1.35, "band_gap_with_spin_orbit_eV": 1.24, "least_direct_gap_with_spin_orbit_eV": 1.24}, "structure": {"cell": {"a": 6.266, "c": 12.53}, "sites": [["Hf", "8c", 0, 0, 0.2455], ["Pt", "8d", 0.2393, 0.25, 0.125], ["Al", "4a", 0, 0, 0], ["Sb", "4b", 0, 0, 0.5]], "relaxed_in": "r²SCAN", "starting_structure": "a calculated one from the Open Quantum Materials Database"}, "ground_state": {"method": "r²SCAN", "program": "dft", "energy_above_hull_meV_per_atom": 0, "band_gap_eV": 1.15, "band_gap_with_spin_orbit_eV": 1.03, "magnetic_order": "none"}, "run_times": {"this_property": ["HSE06 single point with band energies, 2 runs (12 atoms): 24 s (16 k-points, bands at 1 k-point) and 1.9 min (75 k-points, bands at 5 k-points) on 16 vCPUs (AMD EPYC).", "HSE06+SOC single point with band energies (12 atoms, 16 k-points, bands at 1 k-point): 3.9 min on 32 vCPUs (AMD EPYC).", "Together these used 2.7 vCPU-hours."]}}